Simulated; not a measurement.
{"formula": "CoAl", "space_group": "Pm-3m", "property": "plasma frequency and Fermi velocity", "method": {"name": "r²SCAN", "program": "The DFT code and BoltzTraP2 26.3.1", "known_error": "In our tests on 28 metals, its plasma frequencies missed the measured ones by 13% in the median and were mostly too high, most of all in the magnets Fe and FeSn, at 1.7 and 2.6 times the measured."}, "notes": ["BoltzTraP2 interpolated the bands from 392 irreducible k-points. The sums over the Fermi surface are at 300 K, without spin–orbit coupling, averaged over magnetic domains. The plasma frequency is Drude's, unscreened. All electrons are taken to have one mean free path λ, which isn't calculated. Correlations that make electrons heavier are left out.", "These are the figures of the magnetic order that is given, and can change much with that order.", "The remaining notes are on the crystal's structure and ground state.", "r²SCAN can give a metal moments that are too large, or that the real one lacks, and can choose the wrong order."], "caution": "The crystal's structure or ground state is in some doubt; see the notes after the results.", "values": {"plasma_frequency_eV": 4.28, "rms_fermi_velocity_1e5_m_per_s": 6.75, "resistivity_times_mean_free_path_1e-16_ohm_m2": 19.5}, "structure": {"cell": {"a": 2.834}, "sites": [["Co", "1a", 0, 0, 0], ["Al", "1b", 0.5, 0.5, 0.5]], "relaxed_in": "r²SCAN", "starting_structure": "a calculated one from the Materials Project"}, "ground_state": {"method": "r²SCAN", "program": "dft", "energy_above_hull_meV_per_atom": 0, "magnetic_order": "antiferromagnetic"}, "notes_on_the_results": {"notes": ["The remaining notes are on the crystal's structure and ground state.", "In its magnetic order, a distortion strains the crystal by up to 1.7%, which is averaged out in the structure that is given."]}, "run_times": {"this_property": ["r²SCAN single point with band energies, 3 runs (4 atoms, 5,488 k-points, spin-polarised): from 12 s (bands at 392 k-points) to 17 s (bands at 164 k-points) on 16 vCPUs, summing to 42 s.", "BoltzTraP2, band interpolation and Boltzmann transport, 2 runs (4 atoms, 8 bands): 14 s (392 irreducible k-points) and 16 s (164 irreducible k-points) on 4 vCPUs (Intel Xeon).", "Together these used 13 vCPU-minutes."]}}